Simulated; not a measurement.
{"formula": "Y5Ge3", "space_group": "P6_3/mcm", "property": "pair of antisites", "of": {"defect": "Ge and Y on each other's sites", "charge": 0}, "method": {"name": "r²SCAN supercell, relaxed in a fixed cell", "program": "dft", "known_error": "It wasn't checked against measurement; in seven tests a larger cell changed it by up to 0.34 eV, and may change it by more where the two atoms aren't neighbours or leave their sites."}, "notes": ["Two nearby atoms of unlike elements, from among Ge and Y, were exchanged in a supercell of 48 atoms that repeats every 10.7 Å, and all atoms were relaxed in the fixed cell.", "An element's sites are numbered in the order in which the structure lists them."], "structure": {"cell": {"a": 8.496, "c": 6.442}, "sites": [["Y", "4d", "1/3", "2/3", 0], ["Y", "6g", 0.2429, 0, 0.25], ["Ge", "6g", 0.6069, 0, 0.25]], "relaxed_in": "r²SCAN", "starting_structure": "a calculated one from the Materials Project"}, "values": {"energy_to_exchange_two_nearby_atoms_eV": 5.08}, "ground_state": {"method": "r²SCAN", "program": "dft", "energy_above_hull_meV_per_atom": 0, "magnetic_order": "none"}, "notes_on_the_results": {"notes": ["The cheapest pair that stays exchanged is Ge–Y1 (3.07 Å), whose exchange takes 5.08 eV.", "The mean distance to the atoms that were nearest to each site goes from 3.03 to 3.27 Å with Y on Ge's site and from 3.11 to 3.21 Å with Ge on Y1's site. The distances that shorten by 0.4 Å or more, to under 3.6 Å, are 1 Ge–Y from 3.70 to 2.83 Å, 2 Ge–Y from 3.66 to 3.05 Å and 2 Ge–Ge from 3.07 to 2.55 Å. Besides, 1 Ge and 1 Y move by 1.0 to 1.1 Å.", "A learned potential (PET-OMat) gave DFT its first guess, and found no other low minimum by pushing the atoms around this pair, leaving aside any in which it goes back. Ge–Y2 (3.46 Å) doesn't count, since on relaxing one of the two atoms goes back to its own site. Ge–Y2 (2.92 Å) and Ge–Y2 (3.09 Å) don't count, since in that potential one of the two atoms goes back to its own site."]}, "run_times": {"this_property": ["The learned potential PET-OMat, relaxations of a supercell with an antisite pair, 2 runs (48 atoms): 33 s (1 defect position) and 52 s (3 defect positions) on 16 vCPUs.", "r²SCAN relaxation in a fixed cell, 3 runs (48 atoms, 3×3×3 k-mesh): from 11 min (4 steps) to 50 min (27 steps) on 16 vCPUs, summing to 75 min.", "r²SCAN single point, 2 runs: 46 s (16 atoms, 336 k-points) and 8.3 min (48 atoms, 112 k-points) on 16 vCPUs.", "r²SCAN single point (16 atoms, 81 k-points): 8 s on 4 vCPUs (AMD EPYC).", "Together these used 23 vCPU-hours.", "Its runs, timed or not, include those on the perfect crystal."]}}